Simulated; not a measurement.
{"formula": "NiNb3(PO4)6", "space_group": "P1", "property": "orbital make-up of the electronic states", "method": {"name": "r²SCAN+U (U = 2.4 eV on Ni), with Löwdin's projections of the states", "program": "our DFT code", "known_error": "In our tests on eleven compounds of Cr to Ni, VASP's U, which acts on other orbitals than our DFT code's, gave the d states 1 to 9 points more of the valence edge, in one made the lowest empty state another band's, and moved the d states' centre up by up to 0.4 eV and the anion's p down by up to 0.6 in the five where those were compared, while another choice of orbitals often changes a share by 10 to 60% of itself."}, "notes": ["Our DFT code projects the states on free atoms' orbitals, made orthogonal by Löwdin's method, and our own script averages over energy, so counts and shares are approximate.", "A shell's centre is the mean energy of the middle 80% of its filled states, over all its element's atoms, and its marks are the means around their 10% and 90% points. Its count includes its share of the bonds, so a formally empty shell has one too.", "What a shell has below the lowest energy that is counted, as in the 2s bands of N, O and F, is left out, so its count can be short.", "Energies are from the valence-band top, and states are counted down to −12 eV. A shell may have gaps between its marks, so its centre is a mean and needn't be a level. Weight in a distant band can pull a mark far out, and the centre too.", "The U lowers the filled states of the shell that it acts on and raises the empty ones, so these figures depend on its size.", "The shares of the highest filled and the lowest empty state are means over any states that are degenerate with them. Those within 0.3 eV can differ, since a flatter band nearby can outweigh that state.", "The rest of the states lies in shells that aren't named, such as most elements' outer s, or in no orbital, as between the atoms. Most metals' empty p shells aren't projected on, so their neighbours' counts and shares take in part of that weight.", "The remaining notes are on the crystal's structure and ground state.", "In our tests on oxides, the gap in r²SCAN with a U missed measured ones by 0.5 eV on average, and was about as often too wide as too narrow.", "r²SCAN+U can choose the wrong magnetic order, or give one to a crystal that really has none.", "With a U, an order of the d orbitals can distort a crystal far more than it really does."], "caution": "The crystal's structure or ground state is in some doubt; see the notes after the results.", "values": {"filled_shells": {"Ni 3d": {"electrons_per_atom": 8.0, "centre_eV": -3.08, "lower_mark_eV": -5.6, "upper_mark_eV": -0.9}, "Nb 4d": {"electrons_per_atom": 2.5, "centre_eV": -4.98, "lower_mark_eV": -8.7, "upper_mark_eV": -2.2}, "P 3p": {"electrons_per_atom": 1.0, "centre_eV": -5.46, "lower_mark_eV": -7.3, "upper_mark_eV": -2.3}, "O 2p": {"electrons_per_atom": 5.0, "centre_eV": -3.25, "lower_mark_eV": -7.0, "upper_mark_eV": -0.8}}, "shares_within_0.3_eV_of_the_valence_band_top_percent": {"O 2p": 81, "Ni 3d": 14, "P 3p": 1, "Nb 4d": 1, "the rest": 3}, "shares_within_0.3_eV_of_the_conduction_band_bottom_percent": {"O 2p": 54, "Ni 3d": 37, "P 3p": 2, "Nb 4d": 1, "the rest": 6}, "shares_of_the_highest_filled_state_percent": {"O 2p": 80, "Ni 3d": 16, "P 3p": 1, "the rest": 3}, "shares_of_the_lowest_empty_state_percent": {"O 2p": 48, "Ni 3d": 39, "Nb 4d": 4, "P 3p": 2, "the rest": 7}, "other_spins_edge_below_the_valence_band_top_eV": 0.29, "other_spins_edge_above_the_conduction_band_bottom_eV": 2.34, "top_and_bottom_have_opposite_spins": false}, "structure": {"cell": {"a": 8.495, "b": 8.541, "c": 8.846, "alpha": 61.44, "beta": 89.73, "gamma": 60.43}, "sites": [["Ni", "1a", 0, 0, 0], ["Nb", "1a", 0.2113, 0.5693, 0.645], ["Nb", "1a", 0.4933, 0.0089, 0.4874], ["Nb", "1a", 0.7068, 0.5782, 0.1316], ["P", "1a", 0.1033, 0.0702, 0.2999], ["P", "1a", 0.3087, 0.07, 0.8205], ["P", "1a", 0.373, 0.5144, 0.3063], ["P", "1a", 0.6125, 0.5014, 0.8136], ["P", "1a", 0.8243, 0.8029, 0.3036], ["P", "1a", 0.8824, 0.8064, 0.8145], ["O", "1a", 0.0707, 0.669, 0.7883], ["O", "1a", 0.1199, 0.0479, 0.1401], ["O", "1a", 0.1361, 0.8725, 0.4735], ["O", "1a", 0.1486, 0.0383, 0.8392], ["O", "1a", 0.1965, 0.682, 0.1516], ["O", "1a", 0.2575, 0.2845, 0.7946], ["O", "1a", 0.2603, 0.1006, 0.337], ["O", "1a", 0.3512, 0.4968, 0.4858], ["O", "1a", 0.3524, 0.0823, 0.6469], ["O", "1a", 0.4413, 0.2932, 0.3397], ["O", "1a", 0.4446, 0.4808, 0.7864], ["O", "1a", 0.4932, 0.8901, 0.9791], ["O", "1a", 0.5435, 0.5367, 0.2787], ["O", "1a", 0.5571, 0.7171, 0.6418], ["O", "1a", 0.5988, 0.5355, 0.9715], ["O", "1a", 0.6358, 0.9267, 0.3354], ["O", "1a", 0.7238, 0.9265, 0.6409], ["O", "1a", 0.7997, 0.323, 0.8406], ["O", "1a", 0.8134, 0.6493, 0.2657], ["O", "1a", 0.8418, 0.9718, 0.1501], ["O", "1a", 0.8549, 0.6417, 0.9682], ["O", "1a", 0.8743, 0.9679, 0.8453], ["O", "1a", 0.913, 0.2703, 0.2651], ["O", "1a", 0.9825, 0.659, 0.4823]], "relaxed_in": "r²SCAN+U (U = 2.4 eV on Ni)", "starting_structure": "a calculated one from the Materials Project"}, "ground_state": {"method": "r²SCAN+U", "program": "our DFT code", "energy_above_hull_meV_per_atom": 12, "magnetic_order": "ferromagnetic", "kind_of_order_is_decided_in_this_method": false}, "notes_on_the_results": {"notes": ["The remaining notes are on the crystal's structure and ground state.", "The crystal's relaxation began in space group R3 with 34 atoms in the primitive cell, and didn't keep that symmetry.", "The magnetic order is undecided, since the lowest states are too close to rank with confidence. The spins lie 8.5 Å or more apart and hardly couple, so they would be paramagnetic at all but the lowest temperatures.", "The electrons with a U may settle in several states, and this is the lowest that a search found in this cell."]}, "run_times": {"this_property": ["Our DFT code, r²SCAN+U single point with density of states (34 atoms, 80 k-points, 576-point k-mesh for the density of states, spin-polarised): 12 min on 16 vCPUs (AMD EPYC)."]}}